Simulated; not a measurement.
{"formula": "MgMnSi4O10", "space_group": "P4/ncc", "property": "lattice thermal conductivity", "of": {"temperature_K": 300}, "method": {"name": "harmonic phonons by finite displacements in r²SCAN+U", "program": "Our DFT code for the forces and phonopy 4.13 for the interpolation, with our own scripts for the force constants and sums", "known_error": "In our tests of r²SCAN, 11 of 136 crystals with a measured structure had an imaginary mode, and in 7 crystals whose lowest mode was at 20i to 73i cm⁻¹, VASP's lay within 9 cm⁻¹ of it."}, "notes": ["The remaining notes are on the crystal's structure and ground state.", "In our tests on oxides of divalent Mn or Ni, the gap in r²SCAN with a U was mostly too narrow, by up to 1.8 eV.", "r²SCAN+U can choose the wrong magnetic order, or give one to a crystal that really has none."], "caution": "Some of these results are doubtful; see the notes after them.", "values": {"conductivity_W_per_m_K": null}, "structure": {"origin_choice": 2, "cell": {"a": 7.298, "c": 14.723}, "sites": [["Mg", "4b", 0.75, 0.25, 0], ["Mn", "4c", 0.25, 0.25, 0.0575], ["Si", "16g", 0.0117, 0.5935, 0.1446], ["O", "8f", 0.5618, 0.4382, 0.25], ["O", "16g", 0.0051, 0.1879, 0.8749], ["O", "16g", 0.0249, 0.6642, 0.4254]], "relaxed_in": "r²SCAN+U (U = 1.7 eV on Mn)", "starting_structure": "a calculated one from the Materials Project"}, "ground_state": {"method": "r²SCAN+U", "program": "our DFT code", "energy_above_hull_meV_per_atom": 70, "magnetic_order": "antiferromagnetic", "kind_of_order_is_decided_in_this_method": false}, "notes_on_the_results": {"notes": ["No conductivity was calculated, since the Boltzmann equation needs every phonon to be real.", "There are imaginary modes at 6 of the 6 wavevectors that were calculated. The lowest calculated mode is 89i cm⁻¹ at Z. It has 95% of its kinetic energy on O. O moves furthest. So the crystal would distort at 0 K, unless zero-point motion prevents it. Heat can make such a structure stable, which harmonic phonons can't show.", "The remaining notes are on the crystal's structure and ground state.", "The magnetic order is undecided, since the lowest states are too close to rank with confidence.", "The gap depends on the order: in r²SCAN+U and on the same k-points, another state, with a net moment of 2.5 μB per formula unit, has a gap that is 0.07 eV narrower."]}, "run_times": {"this_property": ["Our DFT code, r²SCAN+U single point, 113 runs (spin-polarised): from 33 s (64 atoms, 32 k-points) to 6.6 min (128 atoms, 16 k-points) on 16 vCPUs, summing to 5.7 h.", "Our DFT code, PBEsol+U single point (64 atoms, 16 k-points, spin-polarised): 41 s on 4 vCPUs (Intel Xeon).", "Our DFT code, PBEsol+U single point (64 atoms, 75 k-points, spin-polarised): 21 s on 16 vCPUs (AMD EPYC).", "Our DFT code, PBEsol+U relaxation (64 atoms, 16 k-points, spin-polarised, 6 steps): 27 s on 16 vCPUs (AMD EPYC).", "Our DFT code, PBEsol+U single point with band energies, 2 runs (64 atoms, 75 k-points, spin-polarised): 61 s (bands at 3 k-points) and 91 s (bands at 15 k-points) on 16 vCPUs (Intel Xeon).", "Our DFT code, PBEsol+U DFPT permittivity and Born charges with their ground state (64 atoms, 16 k-points, further k-points of its own for the field's response, spin-polarised): 60 s on 16 vCPUs (AMD EPYC).", "phonopy, phonon spectrum and thermal properties from given force constants (64 atoms): 14 s on 4 vCPUs (AMD EPYC).", "phonopy, phonon density of states from given force constants (64 atoms): 4 s on 4 vCPUs (AMD EPYC).", "Together these used 92 vCPU-hours."]}}